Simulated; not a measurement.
{"material": "amorphous SiO₂/largely crystalline HfO₂ with an oxide layer of 50% Ge and 50% Lu, at 10.9×10¹⁴ cations/cm²", "family": "thinner and thicker dipole layers between amorphous silica and largely crystalline hafnia", "design": {"dopant": "Ge", "codopant": "Lu", "share": 50, "cations": 12}, "added_cations_1e14_per_cm2": {"Ge": 5.44, "Lu": 5.44}, "method": "Learned potentials made this structure. NEP89 quenched the two films, and PET-MAD relaxed them, and then, with every mass set to 25 u, melted the middle of the stack at 5000 K, held it at 3200 K for 4.5 ps, cooled it to 1400 K in 9 ps and then to 100 K, and relaxed it. r²SCAN at 500 eV (PAW, Γ point, dipole correction) then relaxed it for up to 12 steps, towards 0.12 eV/Å. Atoms tagged 0 stayed where the potentials put them, and those tagged 2 moved as one body. The undoped stacks' and crystalline oxides' values were calculated beforehand in the DFT code, with the same PAW files. A threshold shift is the vacuum step of a blank, which is the same stack with a layer of HfO₂, less this stack's. The blank's layer has as many cations as this one. What HSE06 adds to the blank is taken from a blank with eight. No cell was tested for whether bonds still join the silica to the hafnia.", "check_against_measurements": "At this dose the method failed its check. With La, Al and Y, mean shifts from the blank were 0.37 V off, where predicting no shift gives 0.29, though the three came out in the measured order. From the stack with no layer, which wasn't the check's zero, they were 0.20 V off. The measured values were interpolated or scaled from other doses, and the other elements and quantities are unchecked at this one. No measured shift was compared for Ge. No measured shift was compared for Lu.", "limits": "There is no silicon channel, gate metal or fixed charge, and the layer was put at the interface by hand. The potentials have no explicit long-range electrostatics. PET-MAD's energies favour large dipoles more than r²SCAN's do, so it probably exaggerates differences between layers. The slab's free faces can set its gap. The melt's height is fixed by an assumed volume for each oxide, which the added thickness mostly repeats.", "note": "This is one small glass. Its step scatters from glass to glass by 0.6 to 1.2 V, depending on the layer, so only the mean of many is a prediction. A state's shares are as the DFT code divides it among the atoms, and another division would give other shares.", "zero_of_the_shifts": "The blank only adds HfO₂ to HfO₂, which should shift nothing, yet its vacuum step lies 0.41 ± 0.05 V from that of the stack with no layer, for an unknown cause. So the zero of these shifts is unsure by about that much, and those from the blank were mostly more negative than the measured ones. This layer's mean shift is negative from the blank and positive from the stack with no layer, so the calculation doesn't show which way it moves a threshold.", "threshold_shift_of_all_cells_V": {"mean": -0.181, "standard_error": 0.082, "cells": 127, "mean_from_the_stack_with_no_layer": 0.219}, "r2SCAN": {"vacuum_step_hafnia_less_silica_eV": -0.485, "slab_gap_eV": 3.305, "highest_filled_state_shares": {"O": 0.91, "Si": 0.0, "Hf": 0.06, "Ge": 0.0, "Lu": 0.02}, "lowest_empty_state_shares": {"O": 0.63, "Si": 0.05, "Hf": 0.05, "Ge": 0.19, "Lu": 0.08}, "threshold_shift_V": -1.344, "largest_force_left_eV_per_angstrom": 0.094, "dopants": {"Ge": {"effective_coordination_number": 3.95, "oxygen_bond_angstrom": 1.749, "share_of_its_oxygens_on_Si": 0.43, "share_of_its_oxygens_on_Hf": 0.22}, "Lu": {"effective_coordination_number": 5.14, "oxygen_bond_angstrom": 2.193, "share_of_its_oxygens_on_Si": 0.14, "share_of_its_oxygens_on_Hf": 0.61}}, "Si_O_Si_bridges": 41, "oxygens_on_one_Si": 14, "O_O_bonds": 0}, "structure_from_the_learned_potentials": {"cell_angstrom": [10.5, 10.5, 30.0], "elements": "O Si O O O O Si O O O Si O O O Si O O Si O Si O Si O O O Si O Si Si O Si Si O O O O Si O O O O O Si O O O O O Si Si Si Si O O O O O O O O Si O O Si Si Si O O Si O Si O O Hf O Hf Hf Hf Hf O Hf O Hf Hf O O Hf O Hf O Hf O Hf O O Hf O O O Hf O Hf O O O O O O O O O O Hf O O O O O O O O O O O Hf Hf Hf O Hf O O Hf O O O O Hf O Hf O Hf O O O Ge O Lu O O O O O O O Ge Lu O Ge O Lu O O O Ge Lu Ge Lu O Ge O O Lu O O O O O", "tags": "010100001001101001000101011101000010001111011110110101011011111010010011112211221221121212112222111112212221122121222111122212211112121112222121111111111111111111111111111111111", "positions_angstrom": [[2.121, 7.28, 5.122], [6.367, 9.462, 9.639], [10.264, 1.556, 7.857], [1.95, 2.095, 16.847], [2.691, 8.242, 7.612], [8.355, 8.876, 6.677], [4.831, 10.38, 6.006], [0.05, 10.174, 5.896], [2.444, 10.383, 15.522], [6.27, 8.581, 8.245], [0.687, 0.964, 6.634], [10.129, 8.887, 11.767], [1.622, 2.479, 9.605], [10.127, 7.461, 5.493], [1.183, 8.645, 12.141], [0.096, 8.623, 7.909], [5.405, 4.219, 6.272], [5.316, 4.596, 9.844], [1.073, 3.748, 7.462], [0.381, 2.865, 8.616], [3.674, 9.359, 5.428], [9.175, 3.354, 11.112], [3.021, 3.514, 5.599], [7.694, 9.054, 10.489], [0.8, 4.905, 5.138], [3.088, 3.424, 13.378], [4.144, 10.471, 12.587], [2.501, 0.6, 17.016], [0.868, 6.426, 5.706], [6.37, 3.335, 9.746], [1.425, 3.586, 5.887], [3.498, 0.993, 8.229], [4.831, 1.484, 5.532], [4.603, 10.494, 7.598], [6.472, 0.619, 9.588], [6.742, 6.724, 6.515], [9.913, 8.779, 6.447], [4.023, 2.496, 7.831], [3.527, 0.725, 9.845], [3.899, 3.861, 10.018], [6.135, 5.469, 14.044], [8.185, 4.494, 11.761], [6.857, 8.356, 6.759], [4.47, 7.519, 12.993], [1.36, 7.19, 9.738], [9.804, 3.601, 9.606], [5.56, 5.564, 11.122], [1.055, 6.288, 7.325], [1.047, 6.219, 10.984], [8.82, 5.869, 12.387], [1.317, 7.613, 8.215], [8.454, 8.781, 11.908], [0.813, 2.128, 5.484], [1.616, 7.086, 12.215], [2.126, 0.716, 7.376], [1.781, 3.552, 14.378], [2.66, 2.674, 12.005], [6.137, 9.443, 5.763], [8.306, 1.997, 10.931], [2.261, 9.433, 11.211], [3.733, 10.067, 10.974], [10.357, 3.177, 12.221], [1.548, 9.008, 13.71], [5.452, 5.758, 6.886], [6.748, 1.939, 10.498], [3.242, 7.932, 6.094], [4.287, 6.706, 6.279], [4.968, 9.159, 10.454], [4.372, 2.923, 6.288], [5.309, 5.519, 8.492], [2.484, 3.43, 10.582], [7.996, 7.248, 12.281], [4.435, 1.988, 20.98], [0.012, 8.382, 17.752], [2.49, 3.358, 22.857], [4.241, 4.772, 23.342], [7.735, 5.867, 19.244], [9.492, 3.145, 20.767], [4.24, 10.02, 23.356], [5.995, 5.884, 23.062], [5.717, 8.381, 20.794], [9.489, 3.355, 22.861], [0.74, 4.77, 23.342], [2.193, 8.106, 20.816], [0.911, 6.824, 21.178], [2.49, 0.632, 23.06], [7.91, 0.616, 19.027], [4.239, 8.646, 24.828], [0.648, 0.537, 19.62], [7.736, 3.397, 24.815], [4.383, 0.51, 19.613], [9.359, 7.036, 18.726], [9.491, 2.104, 24.444], [2.49, 8.606, 22.872], [4.237, 3.4, 24.813], [0.741, 10.018, 23.356], [7.866, 1.62, 17.103], [6.921, 9.922, 20.349], [0.578, 4.681, 17.234], [2.337, 4.052, 16.977], [6.193, 6.84, 17.963], [7.742, 4.77, 23.346], [0.74, 6.204, 24.873], [7.755, 4.481, 21.218], [4.241, 0.961, 24.873], [5.988, 3.36, 22.858], [5.988, 8.608, 22.873], [0.985, 9.747, 21.06], [9.701, 1.903, 18.991], [0.741, 0.96, 24.874], [0.743, 3.399, 24.813], [1.5, 10.147, 17.878], [2.491, 7.351, 24.452], [4.232, 4.447, 21.125], [7.746, 6.204, 24.876], [9.49, 0.627, 23.065], [5.992, 0.633, 23.062], [0.769, 4.327, 21.105], [0.693, 1.921, 21.084], [5.94, 1.61, 18.856], [4.126, 9.779, 21.222], [9.492, 5.882, 23.058], [9.489, 8.604, 22.871], [4.24, 6.205, 24.872], [6.1, 3.194, 20.726], [7.739, 10.018, 23.358], [5.991, 2.108, 24.443], [4.142, 2.409, 14.094], [2.519, 3.036, 20.801], [6.148, 4.469, 19.122], [4.082, 0.604, 17.382], [2.491, 2.109, 24.442], [4.019, 7.168, 20.544], [2.489, 5.884, 23.057], [9.532, 9.848, 18.837], [7.78, 1.94, 20.66], [5.904, 1.546, 16.736], [7.741, 0.959, 24.878], [9.492, 7.35, 24.452], [0.741, 8.646, 24.828], [5.992, 7.353, 24.454], [7.068, 7.005, 20.621], [7.736, 8.644, 24.829], [2.54, 4.21, 19.028], [5.718, 8.49, 17.45], [3.628, 4.887, 13.097], [7.93, 9.742, 15.171], [10.036, 9.872, 15.786], [3.829, 5.377, 16.986], [10.355, 7.194, 16.152], [8.139, 5.192, 16.581], [7.718, 7.695, 15.457], [9.994, 6.049, 11.269], [8.032, 9.76, 13.096], [5.183, 1.253, 13.31], [3.841, 8.894, 14.292], [5.596, 3.338, 16.332], [5.058, 5.906, 12.781], [9.248, 4.434, 19.189], [4.308, 5.57, 19.202], [1.703, 4.805, 10.798], [4.859, 9.032, 18.887], [9.634, 2.851, 15.151], [0.838, 10.274, 14.737], [9.291, 3.362, 17.151], [0.225, 2.742, 13.874], [0.559, 5.71, 19.413], [1.551, 7.628, 18.776], [8.922, 6.428, 15.518], [2.555, 1.362, 19.456], [9.322, 5.704, 13.932], [5.873, 5.414, 16.101], [6.864, 9.827, 17.233], [5.922, 1.925, 11.92], [4.806, 8.237, 16.002], [0.631, 1.042, 13.599], [5.919, 0.518, 14.741]]}, "structure_after_r2SCAN": {"cell_angstrom": [10.5, 10.5, 30.0], "elements": "O Si O O O O Si O O O Si O O O Si O O Si O Si O Si O O O Si O Si Si O Si Si O O O O Si O O O O O Si O O O O O Si Si Si Si O O O O O O O O Si O O Si Si Si O O Si O Si O O Hf O Hf Hf Hf Hf O Hf O Hf Hf O O Hf O Hf O Hf O Hf O O Hf O O O Hf O Hf O O O O O O O O O O Hf O O O O O O O O O O O Hf Hf Hf O Hf O O Hf O O O O Hf O Hf O Hf O O O Ge O Lu O O O O O O O Ge Lu O Ge O Lu O O O Ge Lu Ge Lu O Ge O O Lu O O O O O", "tags": "010100001001101001000101011101000010001111011110110101011011111010010011112211221221121212112222111112212221122121222111122212211112121112222121111111111111111111111111111111111", "positions_angstrom": [[2.121, 7.28, 5.122], [6.397, 9.486, 9.605], [10.264, 1.556, 7.857], [1.903, 2.07, 16.635], [2.691, 8.242, 7.612], [8.355, 8.876, 6.677], [4.831, 10.38, 6.006], [0.05, 10.174, 5.896], [2.5, 10.404, 15.331], [6.27, 8.581, 8.245], [0.687, 0.964, 6.634], [10.169, 8.854, 11.646], [1.624, 2.456, 9.584], [10.127, 7.461, 5.493], [1.206, 8.577, 12.048], [0.096, 8.623, 7.909], [5.405, 4.219, 6.272], [5.35, 4.562, 9.806], [1.073, 3.748, 7.462], [0.381, 2.865, 8.616], [3.674, 9.359, 5.428], [9.168, 3.361, 11.044], [3.021, 3.514, 5.599], [7.751, 9.096, 10.401], [0.8, 4.905, 5.138], [3.123, 3.449, 13.312], [4.12, 10.491, 12.491], [2.516, 0.604, 16.838], [0.868, 6.426, 5.706], [6.431, 3.338, 9.646], [1.425, 3.586, 5.887], [3.498, 0.993, 8.229], [4.831, 1.484, 5.532], [4.603, 10.494, 7.598], [6.486, 0.635, 9.508], [6.742, 6.724, 6.515], [9.913, 8.779, 6.447], [4.023, 2.496, 7.831], [3.519, 0.722, 9.831], [3.961, 3.783, 10.008], [6.231, 5.576, 13.877], [8.16, 4.476, 11.687], [6.857, 8.356, 6.759], [4.442, 7.548, 12.788], [1.362, 7.207, 9.73], [9.786, 3.621, 9.541], [5.6, 5.55, 11.049], [1.055, 6.288, 7.325], [1.038, 6.176, 10.924], [8.807, 5.862, 12.272], [1.317, 7.613, 8.215], [8.505, 8.79, 11.813], [0.813, 2.128, 5.484], [1.577, 7.006, 12.188], [2.126, 0.716, 7.376], [1.793, 3.592, 14.285], [2.661, 2.695, 11.962], [6.137, 9.443, 5.763], [8.324, 1.986, 10.878], [2.303, 9.331, 11.112], [3.741, 10.031, 10.915], [10.403, 3.216, 12.088], [1.562, 8.984, 13.593], [5.452, 5.758, 6.886], [6.775, 1.945, 10.418], [3.242, 7.932, 6.094], [4.287, 6.706, 6.279], [5.007, 9.171, 10.412], [4.372, 2.923, 6.288], [5.309, 5.519, 8.492], [2.512, 3.416, 10.527], [8.021, 7.26, 12.142], [4.43, 1.944, 20.726], [0.032, 8.347, 17.525], [2.458, 3.317, 22.549], [4.208, 4.731, 23.035], [7.735, 5.856, 19.054], [9.484, 3.106, 20.48], [4.208, 9.978, 23.048], [5.962, 5.843, 22.755], [5.679, 8.314, 20.51], [9.457, 3.313, 22.553], [0.708, 4.728, 23.035], [2.196, 8.077, 20.515], [0.925, 6.791, 20.876], [2.458, 0.591, 22.752], [7.891, 0.583, 18.743], [4.207, 8.604, 24.52], [0.632, 0.508, 19.346], [7.704, 3.356, 24.508], [4.428, 0.472, 19.366], [9.366, 7.002, 18.455], [9.459, 2.062, 24.137], [2.457, 8.565, 22.565], [4.204, 3.359, 24.506], [0.709, 9.977, 23.048], [7.877, 1.526, 16.78], [6.733, 9.956, 19.993], [0.524, 4.662, 16.932], [2.274, 4.036, 16.655], [6.184, 6.835, 17.79], [7.71, 4.729, 23.038], [0.708, 6.163, 24.566], [7.722, 4.462, 20.906], [4.209, 0.92, 24.565], [5.955, 3.319, 22.551], [5.956, 8.566, 22.565], [0.96, 9.699, 20.754], [9.68, 1.885, 18.697], [0.709, 0.919, 24.567], [0.711, 3.357, 24.506], [1.527, 10.099, 17.649], [2.458, 7.31, 24.144], [4.198, 4.396, 20.806], [7.714, 6.163, 24.568], [9.458, 0.586, 22.757], [5.96, 0.591, 22.754], [0.749, 4.288, 20.81], [0.672, 1.879, 20.8], [5.946, 1.674, 18.599], [4.08, 9.722, 20.935], [9.459, 5.841, 22.75], [9.456, 8.562, 22.564], [4.208, 6.164, 24.564], [6.08, 3.154, 20.417], [7.707, 9.976, 23.05], [5.958, 2.067, 24.136], [4.144, 2.4, 14.02], [2.505, 2.988, 20.506], [6.131, 4.478, 18.838], [4.101, 0.63, 17.156], [2.459, 2.067, 24.134], [4.028, 7.106, 20.276], [2.457, 5.843, 22.75], [9.505, 9.826, 18.578], [7.775, 1.901, 20.388], [5.893, 1.586, 16.509], [7.708, 0.918, 24.57], [9.46, 7.309, 24.144], [0.708, 8.604, 24.52], [5.96, 7.312, 24.146], [7.159, 7.07, 20.405], [7.704, 8.603, 24.522], [2.487, 4.17, 18.729], [5.702, 8.468, 17.245], [3.686, 4.902, 13.056], [7.973, 9.837, 15.076], [10.088, 9.902, 15.617], [3.805, 5.315, 16.691], [10.447, 7.189, 15.908], [8.142, 5.223, 16.367], [7.82, 7.778, 15.338], [9.981, 5.98, 11.139], [8.106, 9.781, 12.992], [5.171, 1.264, 13.187], [3.867, 8.898, 14.163], [5.719, 3.376, 16.068], [5.082, 5.954, 12.674], [9.241, 4.415, 18.922], [4.256, 5.518, 18.909], [1.766, 4.815, 10.661], [4.727, 8.976, 18.604], [9.603, 2.796, 14.926], [0.887, 10.294, 14.571], [9.236, 3.35, 16.917], [0.264, 2.733, 13.721], [0.572, 5.658, 19.116], [1.59, 7.56, 18.475], [8.967, 6.461, 15.356], [2.563, 1.308, 19.192], [9.355, 5.706, 13.788], [5.894, 5.463, 15.922], [6.823, 9.82, 17.061], [5.906, 1.958, 11.809], [4.867, 8.113, 15.773], [0.735, 1.061, 13.421], [5.912, 0.489, 14.576]]}, "run_times": ["melt and quench of 2 cells with the learned potential PET-MAD, 64 runs (177 atoms): 4,263 to 6,006 s each on 4 vCPUs (AMD EPYC).", "r²SCAN relaxation, 127 runs (177 atoms): 154 to 1,325 s each on 16 vCPUs (AMD EPYC, Intel Xeon).", "HSE06 single point, 4 runs (177 atoms): 616 to 988 s each on 16 vCPUs (AMD EPYC, Intel Xeon).", "r²SCAN relaxation (177 atoms): 655 s on 16 vCPUs (Intel Xeon)."]}